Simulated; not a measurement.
{"formula": "C16H18Cl2N2O10Pd", "space_group": "P-1", "property": "orbital make-up of the electronic states", "method": {"name": "r²SCAN+rVV10, with Löwdin's projections of the states", "program": "our DFT code", "known_error": "In our tests on 61 crystals, our DFT code and VASP agreed within 0.05 eV on a centre and 1 point on a share nine times in ten, but another choice of orbitals often changes a share by 10 to 60% of itself, and typically moves a centre by 0.1 eV, or by 0.3 for an early metal's d and 0.7 for a metal's p."}, "notes": ["Our DFT code projects the states on free atoms' orbitals, made orthogonal by Löwdin's method, and our own script averages over energy, so counts and shares are approximate.", "A shell's centre is the mean energy of the middle 80% of its filled states, over all its element's atoms, and its marks are the means around their 10% and 90% points. Its count includes its share of the bonds, so a formally empty shell has one too.", "Energies are from the valence-band top, and states are counted down to −12 eV. A shell may have gaps between its marks, so its centre is a mean and needn't be a level. Weight in a distant band can pull a mark far out, and the centre too.", "The shares of the highest filled and the lowest empty state are means over any states that are degenerate with them. Those within 0.3 eV can differ, since a flatter band nearby can outweigh that state.", "The rest of the states lies in shells that aren't named, such as most elements' outer s, or in no orbital, as between the atoms. Most metals' empty p shells aren't projected on, so their neighbours' counts and shares take in part of that weight.", "The remaining notes are on the crystal's structure and ground state.", "In a crystal of molecules, the gap in r²SCAN+rVV10 was typically 35 to 45% narrower than by G₀W₀ in our tests."], "caution": "Some of these results are doubtful; see the notes after them.", "values": {"filled_shells": {"N 2p": {"electrons_per_atom": 3.2, "centre_eV": -5.2, "lower_mark_eV": -8.6, "upper_mark_eV": -2.1}, "H 1s": {"electrons_per_atom": 0.6, "centre_eV": -6.41, "lower_mark_eV": -11.5, "upper_mark_eV": -2.4}, "Pd 4d": {"electrons_per_atom": 8.7, "centre_eV": -1.55, "lower_mark_eV": -4.7, "upper_mark_eV": -0.2}, "C 2p": {"electrons_per_atom": 2.5, "centre_eV": -5.52, "lower_mark_eV": -9.7, "upper_mark_eV": -1.9}, "O 2p": {"electrons_per_atom": 4.7, "centre_eV": -4.08, "lower_mark_eV": -8.5, "upper_mark_eV": -1.1}, "Cl 3p": {"electrons_per_atom": 5.5, "centre_eV": -1.93, "lower_mark_eV": -3.9, "upper_mark_eV": -0.4}}, "shares_within_0.3_eV_of_the_valence_band_top_percent": {"Pd 4d": 59, "Cl 3p": 33, "O 2p": 2, "N 2p": 1, "C 2p": 1, "H 1s": 1, "the rest": 4}, "shares_within_0.3_eV_of_the_conduction_band_bottom_percent": {"C 2p": 48, "Pd 4d": 17, "Cl 3p": 9, "N 2p": 9, "O 2p": 9, "H 1s": 1, "the rest": 7}, "shares_of_the_highest_filled_state_percent": {"Pd 4d": 58, "Cl 3p": 34, "O 2p": 2, "N 2p": 1, "H 1s": 1, "C 2p": 1, "the rest": 3}, "shares_of_the_lowest_empty_state_percent": {"C 2p": 71, "O 2p": 17, "Pd 4d": 4, "Cl 3p": 2, "N 2p": 1, "the rest": 5}}, "structure": {"cell": {"a": 4.892, "b": 7.688, "c": 13.87, "alpha": 97.47, "beta": 99.86, "gamma": 99.15}, "sites": [["N", "2i", 0.0053, 0.1387, 0.8868], ["H", "2i", -0.0146, 0.0648, 0.4183], ["H", "2i", 0.0478, 0.3846, 0.664], ["H", "2i", 0.0899, 0.646, 0.561], ["H", "2i", -0.0014, 0.2916, 0.3214], ["H", "2i", 0.1403, 0.3933, 0.1091], ["H", "2i", 0.2622, 0.4197, 0.42], ["H", "2i", 0.3799, 0.0079, 0.1916], ["H", "2i", 0.394, 0.292, 0.9547], ["H", "2i", 0.4126, 0.1762, 0.5105], ["Pd", "1a", 0, 0, 0], ["C", "2i", 0.0333, 0.316, 0.7268], ["C", "2i", 0.0751, 0.3147, 0.4014], ["C", "2i", 0.1971, 0.8157, 0.2743], ["C", "2i", 0.2046, 0.9027, 0.1927], ["C", "2i", 0.2286, 0.2661, 0.8891], ["C", "2i", 0.2488, 0.3581, 0.8101], ["C", "2i", 0.4413, 0.8658, 0.3587], ["C", "2i", 0.5009, 0.4959, 0.8113], ["O", "2i", 0.1564, 0.1569, 0.4327], ["O", "2i", 0.3039, 0.486, 0.1065], ["O", "2i", 0.3412, 0.0385, 0.649], ["O", "2i", 0.4018, 0.7955, 0.4374], ["O", "2i", 0.4759, 0.4222, 0.2566], ["Cl", "2i", 0.2228, 0.8014, 0.9162]], "relaxed_in": "r²SCAN+rVV10", "starting_structure": "a measured one from the Crystallography Open Database"}, "ground_state": {"method": "r²SCAN+rVV10", "program": "our DFT code", "energy_above_hull_meV_per_atom": 190, "magnetic_order": "none"}, "notes_on_the_results": {"notes": ["What a shell has below the lowest energy that is counted, as in the 2s bands of N, O and F, is left out, so its count can be short. That limit may run through a band here, so the marks and centres of H 1s may depend on it.", "The remaining notes are on the crystal's structure and ground state.", "Its volume ends 6% smaller than in the measured structure from which it began. The calculation leaves out thermal and zero-point expansion."]}, "run_times": {"this_property": ["Our DFT code, r²SCAN+rVV10 single point with density of states (49 atoms, 72 k-points, 480-point k-mesh for the density of states): 2.6 min on 16 vCPUs (AMD EPYC)."]}}